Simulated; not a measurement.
{"formula": "La2Pt3AgSn4", "space_group": "P-4m2", "property": "optical response and colour of a metal", "method": {"name": "r²SCAN", "program": "dft", "known_error": "In our tests on 21 metals, its reflectance near 633 nm missed the measured one by 4 percentage points in the median, but by 19 to 28 in copper, TiN and AuAl₂, and in an earlier test by 38 in VN."}, "notes": ["The spectrum is that of independent particles, without local fields or spin–orbit coupling. The free electrons' damping isn't calculated, but taken as 0.1 eV. The transitions between bands are smeared by 0.1 eV, and their lifetimes, which would smooth peaks and dips, are left out.", "A reflectance is a flat surface's at normal incidence, and the colour is that of its mirror reflection in daylight. They and ε are means over polarisations. The film is free-standing and has that mean ε, and the sunlight is AM1.5G. The sphere is far smaller than the wavelength, and a value for a range is a mean over photon energy. The dip is the lowest clear local minimum from 390 to 750 nm, and its place is only rough.", "r²SCAN misplaces the f levels of La, so the transitions from or to them are unreliable.", "The lowest plasmon is taken as the first energy at which ε₁ rises through zero with an ε₂ under 2, or under 5 if that zero is sharp. The strongest peak of energy loss can lie far higher. Over 8 eV ε₁ often grazes zero, so the plasmon can be many eV wide, and another zero could have counted. Its energy hasn't been tested against measurement."], "structure": {"cell": {"a": 4.612, "c": 10.837}, "sites": [["La", "2g", 0, 0.5, 0.2463], ["Pt", "1a", 0, 0, 0], ["Pt", "2g", 0, 0.5, 0.6254], ["Ag", "1b", 0.5, 0.5, 0], ["Sn", "1c", 0.5, 0.5, 0.5], ["Sn", "1d", 0, 0, 0.5], ["Sn", "2g", 0, 0.5, 0.8671]], "relaxed_in": "r²SCAN", "starting_structure": "a calculated one from the Alexandria database"}, "values": {"unscreened_plasma_energy_of_free_electrons_eV": 4.7, "least_unscreened_plasma_energy_over_polarisations_eV": 4.01, "polarisation_of_plasmon_and_onset": "across c", "lowest_plasmon_eV": 12.7, "interband_onset_eV": null, "reflectance_percent": {"450 nm": 39, "550 nm": 50, "633 nm": 49, "650 nm": 48}, "permittivity_at_633_nm": {"ε1": 1.4, "ε2": 16}, "dip_in_reflectance": {"wavelength_nm": 430, "reflectance_percent": 38}, "interband_ε2": {"0.5 eV": 44, "0.75 eV": 27, "1 eV": 21, "1.25 eV": 19, "1.5 eV": 16, "2 eV": 17, "3 eV": 10, "5 eV": 7.3}, "colour_CIELAB": {"L*": 76, "a*": -3, "b*": 11, "C*": 11}, "sunlight_absorbed_by_an_opaque_piece_percent": 45, "daylight_through_a_10_nm_film_percent": 31, "width_of_hyperbolic_range_eV": 0.0, "absorption_of_a_small_sphere_in_water_um2_per_um3": {"400 to 700 nm": 20, "700 to 1350 nm": 7.9}, "mean_interband_ε2_from_800_to_2500_nm": 24}, "ground_state": {"method": "r²SCAN", "program": "dft", "energy_above_hull_meV_per_atom": 18, "magnetic_order": "none"}, "notes_on_the_results": {"notes": ["The free electrons' plasma energy is 4.70 eV (5.0 across c and 4.0 along c). The plasmon is given for light polarised across c, where the crystal conducts best. That polarisation's ε₁ first rises through zero at 1.65 eV, but with an ε₂ of 15 that is too damped to count as a plasmon. The lowest zero that is sharp, or has little loss, is the plasmon at 12.70 eV.", "For light polarised across c, the ε₂ of the transitions between bands is already over 1 at 0.3 eV, the lowest energy that is looked at, so no onset is given. A clear window, in which it stays under 1 just above the plasmon, is looked for only where the plasmon lies under 5 eV.", "At 633 nm, by axis, ε is 2.3 + 19i across c and −0.37 + 12i along c. Depending on the polarisation, it reflects 51% across c and 46% along c, a contrast of 5 points.", "The absorption of a small sphere of it in water has no strong, clear peak between 0.5 and 5 eV, but rises to 63 μm² per μm³ by 5 eV. The sphere's plasmon needs ε₁ near −3.5 and a small ε₂.", "From 2.08 eV to 2.69 eV, ε₁ is negative for one polarisation and positive for another, and that is the widest of several such stretches. But to count as hyperbolic it has to be larger in size than ε₂ in both, and no such range is 0.05 eV wide. Within that stretch it comes nearest at 2.56 eV, where ε is −1.8 + 9.8i across c and 1.9 + 10i along c."]}, "run_times": {"this_property": ["r²SCAN single point with independent-particle optics (10 atoms, 256 k-points, 128-point k-mesh for the optics, 182 bands, k·p interpolation between the k-points): 2.3 min on 4 vCPUs (AMD EPYC)."]}}